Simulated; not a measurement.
{"formula": "CaCu6Sn2", "space_group": "P4/mmm", "property": "relaxed structure and formation energy", "method": {"name": "r²SCAN", "program": "dft", "known_error": "On alloys and other crystals with few anions or none in our tests, it missed measured formation enthalpies by 0.05 eV per atom and volumes by 1.5% on average. Its competing phases and elements may have used any of our builds. Put on one zero, their energies agreed within 0.13 meV per atom in nine of ten, but about one magnetic run in fifty ended in another state."}, "notes": ["The values with spin–orbit coupling rest on a further run, with no atom moved. All the others leave it out.", "The hull is built from a list of measured and predicted phases of these elements, in the same method. Most of those were relaxed by a learned potential and then loosely by DFT, which in a few left the potential's cell as it was.", "In our tests the cohesive energies of 22 transition metals missed by 0.4 eV per atom on average, and a compound carries its elements' errors in proportion.", "The states at the Fermi level are averaged over about 0.1 eV.", "A label such as Cu1 counts that element's sites, in the structure's order.", "The formation energy is relative to fcc Ca, fcc Cu and grey Sn.", "Our list of phases has no other structure of this formula, so none was compared.", "r²SCAN puts grey tin, the reference for Sn, about 0.1 eV per atom too far below white tin, the metal (against the real difference in Mehl et al., arXiv:2010.07168). So a metal's formation energy can be about 0.1 eV too high for each Sn atom, as our fit to measured intermetallics also finds, with a wide scatter. That changes its energy above the hull only where elemental Sn is a competing phase."], "values": {"formation_energy_eV_per_atom": -0.097, "energy_above_hull_meV_per_atom": 91, "cohesive_energy_eV_per_atom": 3.65, "band_gap_eV": 0.0, "states_at_fermi_level_per_eV_per_atom": 0.33, "unenhanced_sommerfeld_coefficient_mJ_per_K2_per_mol_of_atoms": 0.77, "density_g_per_cm3": 7.18, "volume_Å3_per_atom": 16.92, "magnetic_order": "none", "formation_energy_with_spin_orbit_eV_per_atom": -0.097, "band_gap_with_spin_orbit_eV": 0.0, "states_at_fermi_level_with_spin_orbit_per_eV_per_atom": 0.33, "dimensions_of_bonding": 3, "is_polar": false, "nearest_neighbours_Å": {"Cu–Cu": 2.5, "Cu–Sn": 2.59, "Ca–Sn": 3.34}, "neighbours": {"Ca": "8 Sn at 3.34 Å and 8 Cu at 3.59 Å", "Cu1": "8 Cu at 2.50 Å [cube]", "Cu2": "8 Cu at 2.50 Å and 2 Sn at 2.76 Å", "Cu3": "9 Cu (4 at 2.50, 1 at 2.60 and 4 at 3.01 Å), 2 Sn at 2.59 Å and 2 Ca at 3.59 Å", "Sn": "5 Cu (4 at 2.59 and 1 at 2.76 Å), 1 Sn at 2.86 Å and 4 Ca at 3.34 Å"}, "lowest_mixture_of_other_formulas": [{"formula": "CaCu2Sn2", "space_group": "C2/m", "share_of_atoms": 0.556, "formation_energy_eV_per_atom": -0.338, "structure_is_from": "the Materials Project"}, {"formula": "Cu", "share_of_atoms": 0.444}], "energy_above_that_mixture_meV_per_atom": 91}, "structure": {"cell": {"a": 4.262, "c": 8.383}, "sites": [["Ca", "1a", 0, 0, 0], ["Cu", "1b", 0, 0, 0.5], ["Cu", "1d", 0.5, 0.5, 0.5], ["Cu", "4i", 0, 0.5, 0.3452], ["Sn", "2h", 0.5, 0.5, 0.1705]], "relaxed_in": "r²SCAN", "before_relaxation": {"source": "a guess, made by putting other elements into a known structure and scaling its cell", "space_group": "P4/mmm", "cell": {"a": 4.33, "c": 8.214}, "sites": [["Ca", "1a", 0, 0, 0], ["Cu", "1b", 0, 0, 0.5], ["Cu", "1d", 0.5, 0.5, 0.5], ["Cu", "4i", 0, 0.5, 0.3207], ["Sn", "2h", 0.5, 0.5, 0.1595]]}}, "notes_on_the_results": {"notes": ["DFT reaches this structure both by itself and after a learned potential has taken the relaxation's first steps. No distortion of lower symmetry was looked for, except any that an order of spins or orbitals brings, so the crystal may be unstable against one.", "No lower state came from starting with parallel spins."]}, "run_times": {"relaxation_and_ground_state": ["The learned potential PET-MAD, first guess at the structure, which DFT may not use (9 atoms): 12 s on 4 vCPUs (AMD EPYC).", "r²SCAN single point, 6 runs (9 atoms): from 9 s (192 k-points, light settings) to 21 s (576 k-points) on 4 vCPUs (AMD EPYC), summing to 75 s.", "r²SCAN relaxation, 2 runs (9 atoms, 5 steps): 13 s (100 k-points) and 20 s (294 k-points) on 4 vCPUs (AMD EPYC).", "r²SCAN relaxation (9 atoms, 576 k-points, 5 steps): 12 s on 16 vCPUs (AMD EPYC).", "r²SCAN single point with band energies (9 atoms, 294 k-points, bands at 158 k-points): 10 s on 16 vCPUs (AMD EPYC).", "r²SCAN single point with density of states (9 atoms, 128 k-points, 1,024-point k-mesh for the density of states): 22 s on 4 vCPUs (AMD EPYC).", "r²SCAN+SOC single point with density of states (9 atoms, 128 k-points, 1,024-point k-mesh for the density of states): 22 s on 16 vCPUs (AMD EPYC).", "Together these used 21 vCPU-minutes."]}}